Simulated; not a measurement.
{"formula": "MnS", "space_group": "Fm-3m", "property": "relaxed structure and ground state", "method": {"name": "SCAN", "program": "VASP 6.6.1", "in_general": "The crystal is relaxed with density functional theory in VASP, a plane-wave PAW code, using SCAN, a meta-GGA functional, with spin. DFT starts from a learned potential's guess (PET-MAD or PET-OMat) where that lies near the starting structure, and from the starting structure too where the guess goes far. A few collinear magnetic orders are tried wherever a moment survives, and the relaxation keeps the starting symmetry unless such an order lowers it. All this is at 0 K, for perfectly ordered crystals, without zero-point energy, spin–orbit coupling, a Hubbard U or long-range dispersion forces. VASP gives the energies, forces and stresses, and our own optimiser moves the atoms and the cell, with the stress corrected for the finite cutoff."}, "values": {"volume_Å3_per_atom": 17.1, "density_g_per_cm3": 4.22, "formation_energy_eV_per_atom": -0.994, "band_gap_eV": 1.68, "least_direct_gap_eV": 2.11, "magnetic_order": "antiferromagnetic", "net_spin_moment_μB_per_formula_unit": 0.0, "largest_atomic_spin_moment_μB": 4.29}, "structure": {"cell": {"a": 5.152}, "sites": [["Mn", "4a", 0, 0, 0], ["S", "4b", 0.5, 0.5, 0.5]], "relaxed_in": "SCAN", "starting_structure": "a measured one from the Crystallography Open Database", "before_relaxation": {"space_group": "Fm-3m", "cell": {"a": 5.224}, "sites": [["Mn", "4a", 0, 0, 0], ["S", "4b", 0.5, 0.5, 0.5]]}}, "measured": ["Measured at an unlisted temperature: a = 5.224 Å (Wyckoff, Crystal Structures, volume 1, 1963; COD 9008675). The relaxed volume is 4.1% smaller."], "notes_on_the_results": {"notes": ["Relaxed MnS: space group Fm-3m, 2 atoms in the primitive cell, 17.10 Å³ per atom, 4.22 g/cm³", "Neighbours: Mn has 6 S at 2.58 Å [MnS₆ octahedron]. S has 6 Mn at 2.58 Å. The shortest Mn–Mn distance is 3.64 Å.", "DFT ends in this structure both from the starting structure and from a learned potential's guess.", "Formation energy: −0.994 eV per atom, from antiferromagnetic δ-Mn (space group Im-3m, not its usual form) and orthorhombic S₈ (space group Fddd).", "Magnetism: antiferromagnetic, with no net moment. Spins are opposed in half of the Mn–Mn pairs at 3.64 Å and in all at 5.15 Å. The spins form alternating (111) layers, 3.0 Å apart. The pairs that S bridges at over 140° are Mn–S–Mn at 5.15 Å (180°), all opposed. The moments within atomic spheres, whose radii are about 0.4 of each atom's shortest bond and so grow with it, are Mn ±4.29 μB.", "This is the lowest state found from five collinear starts. On the structure relaxed from parallel spins, rougher runs with fewer k-points give the states these energies in meV per Mn, by the share of Mn–Mn pairs that are opposed: this order (half at 3.68 Å and all at 5.21 Å), −109; 2/3 at 3.68 Å and 1/3 at 5.21 Å, −65; 1/3 at 3.68 Å and 1/3 at 5.21 Å, −57; 2/3 at 3.68 Å and none at 5.21 Å, −29; parallel, 0. With each relaxed and with the full k-points, this state lies 117 meV per Mn below parallel spins. In the list, the state at 0 is a metal.", "This order strains the crystal by up to 0.4%, which is averaged out in the structure above.", "Band gap (SCAN): 1.68 eV, indirect. The least direct gap is 2.11 eV. That is in the zone of the magnetic cell, which is twice as large as the crystal's primitive cell and folds its bands."]}, "run_times": {"this_calculation": ["VASP, SCAN single point, 10 runs (spin-polarised): from 39 s (2 atoms, 5×5×5 k-mesh, light settings) to 8.8 min (8 atoms, 432 k-points, light settings) on 4 vCPUs, summing to 33 min.", "The learned potential PET-OMat, finite-difference Hessian to precondition DFT's relaxation, 5 runs: from 6 s (2 atoms) to 8 s (4 atoms) on 4 vCPUs, summing to 35 s.", "VASP, SCAN relaxation, 2 runs (2 atoms, spin-polarised): 3.6 min (8×8×8 k-mesh, 3 steps) and 6.6 min (12×12×12 k-mesh, 4 steps) on 4 vCPUs (AMD EPYC).", "VASP, SCAN relaxation, 3 runs (spin-polarised, 3 steps): from 3.8 min (4 atoms, 64 k-points) to 4.7 min (4 atoms, 256 k-points) on 16 vCPUs, summing to 13 min.", "VASP, SCAN single point with band energies (4 atoms, 256 k-points, bands at 106 k-points, spin-polarised): 4.5 min on 16 vCPUs (AMD EPYC).", "Together these used 7.5 vCPU-hours."]}}